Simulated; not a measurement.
{"formula": "C24H18N6", "space_group": "P-1", "property": "electric field gradients and quadrupole couplings", "method": {"name": "r²SCAN+rVV10", "program": "dft", "known_error": "In our tests on 74 crystals, 83 quadrupole couplings of various elements lay typically 10% from the measured ones, and within 25% four times in five, though small ones can be far off."}, "notes": ["The gradients are for atoms at rest. Vzz is the tensor's principal value of largest size. A coupling is the size of eQVzz/h, for the isotope's tabulated quadrupole moment Q (Stone, IAEA, INDC(NDS)-0833, 2021). A site's number counts its element's sites in the structure's order.", "Our tests had no ²H, and no ¹⁴N in a molecule. Where water or a CH₃, NH₃ or NH₄ group turns, a measured coupling is an average, and can be far smaller."], "caution": "Some of these results are doubtful; see the notes after them.", "values": {"sites": {"C1": {"Vzz_1e21_V_per_m2": -2.84, "asymmetry": 0.27}, "C2": {"Vzz_1e21_V_per_m2": 1.98, "asymmetry": 0.35}, "C3": {"Vzz_1e21_V_per_m2": -2.2, "asymmetry": 0.21}, "C4": {"Vzz_1e21_V_per_m2": 1.29, "asymmetry": 0.89}, "C5": {"Vzz_1e21_V_per_m2": 3.18, "asymmetry": 0.03}, "C6": {"Vzz_1e21_V_per_m2": 1.03, "asymmetry": 0.29}, "C7": {"Vzz_1e21_V_per_m2": 2.66, "asymmetry": 0.31}, "C8": {"Vzz_1e21_V_per_m2": 2.6, "asymmetry": 0.13}, "C9": {"Vzz_1e21_V_per_m2": 3.28, "asymmetry": 0.42}, "C10": {"Vzz_1e21_V_per_m2": 2.31, "asymmetry": 0.5}, "C11": {"Vzz_1e21_V_per_m2": 3.33, "asymmetry": 0.68}, "C12": {"Vzz_1e21_V_per_m2": -3.15, "asymmetry": 0.2}, "H1": {"Vzz_1e21_V_per_m2": 2.93, "asymmetry": 0.08, "isotope": "2H", "quadrupole_coupling_size_MHz": 0.202, "highest_NQR_line_MHz": 0.156}, "H2": {"Vzz_1e21_V_per_m2": 2.8, "asymmetry": 0.04, "isotope": "2H", "quadrupole_coupling_size_MHz": 0.193, "highest_NQR_line_MHz": 0.147}, "H3": {"Vzz_1e21_V_per_m2": 2.97, "asymmetry": 0.18, "isotope": "2H", "quadrupole_coupling_size_MHz": 0.206, "highest_NQR_line_MHz": 0.164}, "H4": {"Vzz_1e21_V_per_m2": 2.85, "asymmetry": 0.06, "isotope": "2H", "quadrupole_coupling_size_MHz": 0.197, "highest_NQR_line_MHz": 0.151}, "H5": {"Vzz_1e21_V_per_m2": 2.8, "asymmetry": 0.03, "isotope": "2H", "quadrupole_coupling_size_MHz": 0.193, "highest_NQR_line_MHz": 0.147}, "H6": {"Vzz_1e21_V_per_m2": 2.81, "asymmetry": 0.03, "isotope": "2H", "quadrupole_coupling_size_MHz": 0.194, "highest_NQR_line_MHz": 0.147}, "H7": {"Vzz_1e21_V_per_m2": 2.88, "asymmetry": 0.06, "isotope": "2H", "quadrupole_coupling_size_MHz": 0.199, "highest_NQR_line_MHz": 0.152}, "H8": {"Vzz_1e21_V_per_m2": 2.82, "asymmetry": 0.1, "isotope": "2H", "quadrupole_coupling_size_MHz": 0.195, "highest_NQR_line_MHz": 0.151}, "H9": {"Vzz_1e21_V_per_m2": 2.82, "asymmetry": 0.08, "isotope": "2H", "quadrupole_coupling_size_MHz": 0.195, "highest_NQR_line_MHz": 0.15}, "N1": {"Vzz_1e21_V_per_m2": -7.38, "asymmetry": 0.39, "Vzz_axis": "at 85° to the line to its nearest atom, an H", "isotope": "14N", "quadrupole_coupling_size_MHz": 3.65, "highest_NQR_line_MHz": 3.09}, "N2": {"Vzz_1e21_V_per_m2": -6.94, "asymmetry": 0.59, "Vzz_axis": "at 66° to its shortest bond (to C)", "isotope": "14N", "quadrupole_coupling_size_MHz": 3.43, "highest_NQR_line_MHz": 3.08}, "N3": {"Vzz_1e21_V_per_m2": -4.66, "asymmetry": 0.28, "Vzz_axis": "towards a neighbouring C", "isotope": "14N", "quadrupole_coupling_size_MHz": 2.3, "highest_NQR_line_MHz": 1.89}}}, "structure": {"cell": {"a": 6.697, "b": 8.496, "c": 9.448, "alpha": 70.18, "beta": 71.23, "gamma": 68.5}, "sites": [["C", "2i", 0.0206, 0.2536, 0.368], ["C", "2i", 0.0447, 0.4147, 0.2744], ["C", "2i", 0.0712, 0.9627, 0.4389], ["C", "2i", 0.1306, 0.0977, 0.3138], ["C", "2i", 0.1751, 0.4204, 0.126], ["C", "2i", 0.215, 0.0461, 0.8017], ["C", "2i", 0.2612, 0.108, 0.1635], ["C", "2i", 0.281, 0.2691, 0.0706], ["C", "2i", 0.3584, 0.0257, 0.6473], ["C", "2i", 0.4139, 0.1624, 0.5343], ["C", "2i", 0.4464, 0.8557, 0.6138], ["C", "2i", 0.4723, 0.5646, 0.704], ["H", "2i", 0.0351, 0.4679, 0.6839], ["H", "2i", 0.0472, 0.0491, 0.8096], ["H", "2i", 0.2195, 0.7001, 0.4232], ["H", "2i", 0.1962, 0.5447, 0.0504], ["H", "2i", 0.2091, 0.1666, 0.8223], ["H", "2i", 0.2748, 0.9353, 0.8932], ["H", "2i", 0.3458, -0.0098, 0.1225], ["H", "2i", 0.3575, 0.2908, 0.5564], ["H", "2i", 0.3808, 0.281, 0.9539], ["N", "2i", 0.0992, 0.7866, 0.4816], ["N", "2i", 0.3939, 0.7216, 0.7245], ["N", "2i", 0.4676, 0.582, 0.3003]], "relaxed_in": "r²SCAN+rVV10", "starting_structure": "a measured one from the Crystallography Open Database"}, "ground_state": {"method": "r²SCAN+rVV10", "program": "dft", "energy_above_hull_meV_per_atom": 233, "magnetic_order": "none"}, "notes_on_the_results": {"notes": ["By Löwdin's projections, N1's p orbital along the axis of Vzz holds 1.59 electrons, and the two across it 1.23 each on average; N2's p orbital along the axis of Vzz holds 1.54 electrons, and the two across it 1.20 each on average; N3's p orbital along the axis of Vzz holds 1.44 electrons, and the two across it 1.21 each on average. These counts move charge from anions to cations, so they compare only between sites with like neighbours, and to about 0.03 electron. In our tests such counts followed large changes of a gradient, but not always those of about 10%.", "Where the asymmetry is near 1, Vzz's sign and axis say little.", "The remaining notes are on the crystal's structure and ground state.", "Its volume ends 6% smaller than in the measured structure from which it began. The calculation leaves out thermal and zero-point expansion.", "In r²SCAN+rVV10, a gap as narrow as this crystal's is often half the real one, or less."]}, "run_times": {"this_property": ["r²SCAN+rVV10 single point with electric field gradients (48 atoms, 100 k-points): 23 s on 16 vCPUs (AMD EPYC).", "r²SCAN+rVV10 single point (48 atoms, 100 k-points): 33 s on 16 vCPUs (AMD EPYC).", "Together these used 15 vCPU-minutes."]}}